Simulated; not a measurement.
{"material": "amorphous Sb₁₆Ge₉Se₇₅", "nominal_atomic_percent": {"Ge": 9.0, "Sb": 16.0, "Se": 75.0}, "how_its_cells_were_made": "A learned potential (a NEP) cooled 6 melts of about 100 atoms (starting temperature 1200 K) at 0.7 K/ps, under 0.3 GPa, and another, PET-MAD, annealed them. VASP, in r²SCAN+rVV10 without spin, then relaxed each glass's atoms and volume at 0 K. The melts were cooled under a load, which was chosen to bring six trial glasses near their measured densities. So fast a quench leaves more disorder than a real glass has, and the composition may really crystallise or unmix.", "cell": "Number 4 of 6. One cell's values scatter about the glass's.", "atoms_in_the_cell": {"Ge": 9, "Sb": 16, "Se": 75}, "structure": {"method": "A learned potential's quench, last relaxed in r²SCAN+rVV10 by our DFT code.", "cubic_cell_side_angstrom": 14.528, "positions_angstrom": {"Ge": [[0.36, 0.58, 5.14], [8.06, 11.24, 3.39], [11.21, 5.39, 12.89], [7.14, 6.25, 8.28], [2.53, 3.37, 6.01], [12.63, 10.84, 0.06], [1.75, 9.25, 10.67], [6.01, 2.19, 1.24], [10.23, 5.71, 9.99]], "Sb": [[4.09, 6.78, 6.61], [12.62, 5.92, 1.59], [7.5, 5.2, 14.47], [6.76, 3.27, 4.61], [12.52, 10.38, 11.35], [0.74, 12.06, 2.94], [1.81, 9.96, 14.27], [0.88, 2.37, 10.76], [1.13, 9.47, 6.89], [9.51, 12.69, 0.33], [4.81, 11.81, 5.69], [5.69, 8.65, 1.02], [4.12, 7.31, 12.41], [3.56, 2.17, 13.18], [4.74, 12.96, 1.07], [8.07, 12.15, 7.0]], "Se": [[0.01, 3.57, 8.62], [5.94, 10.88, 7.84], [9.03, 1.83, 4.68], [13.26, 1.14, 2.12], [6.12, 0.39, 14.25], [2.4, 11.43, 8.11], [0.43, 8.33, 12.35], [0.14, 7.63, 3.64], [13.04, 4.44, 14.0], [2.14, 4.44, 8.14], [10.91, 12.42, 10.67], [11.09, 9.55, 13.35], [14.33, 10.74, 4.96], [9.05, 1.26, 6.97], [1.78, 7.73, 8.91], [8.18, 3.1, 1.5], [9.75, 7.42, 4.46], [12.07, 6.71, 11.05], [1.02, 11.46, 10.0], [11.76, 4.32, 3.48], [0.61, 14.49, 7.44], [9.85, 3.95, 11.56], [13.05, 14.17, 8.42], [8.12, 1.23, 10.41], [2.17, 14.0, 4.07], [11.63, 12.1, 1.76], [2.27, 1.52, 0.83], [6.56, 7.86, 13.17], [8.18, 4.11, 8.03], [3.8, 1.39, 6.43], [6.62, 7.3, 6.24], [3.25, 8.88, 5.34], [14.18, 9.46, 1.19], [5.19, 1.6, 3.37], [8.6, 7.44, 9.71], [4.56, 3.92, 0.4], [2.86, 10.77, 2.25], [9.41, 10.71, 5.28], [5.91, 10.36, 3.81], [3.13, 7.66, 0.35], [3.91, 9.72, 11.54], [13.74, 12.11, 12.91], [10.45, 4.73, 7.83], [12.84, 14.43, 4.15], [6.67, 6.35, 2.07], [10.51, 0.45, 14.09], [0.55, 2.94, 4.79], [5.14, 5.68, 9.46], [7.25, 12.26, 11.09], [1.19, 14.1, 0.02], [6.37, 4.69, 11.29], [6.25, 2.39, 11.44], [6.05, 11.23, 14.25], [12.73, 6.32, 6.63], [13.1, 1.56, 11.64], [6.62, 13.7, 5.56], [10.16, 13.84, 7.27], [6.81, 14.0, 9.55], [13.23, 9.6, 8.23], [10.6, 8.86, 2.82], [3.72, 4.98, 4.7], [5.76, 2.57, 6.98], [11.1, 1.71, 1.46], [8.31, 13.44, 2.55], [0.39, 6.76, 5.84], [1.9, 4.09, 12.3], [9.84, 6.51, 14.48], [9.61, 5.3, 3.51], [8.72, 9.71, 1.63], [2.41, 0.52, 10.67], [3.04, 13.01, 13.57], [0.59, 5.74, 2.3], [11.94, 8.55, 6.64], [9.04, 11.13, 10.06], [12.18, 1.61, 9.49]]}}, "density": {"method": "The volume that VASP's r²SCAN+rVV10 gave after the learned potential's quench.", "known_error": "It was about 4% under the measured density in 32 chalcogenide glasses and films.", "g_per_cm3": 4.62}, "thermal_conductivity": {"method": "Calculated by the harmonic theory of Allen and Feldman, in r²SCAN+rVV10 without spin, by our plane-wave PAW DFT code. That relaxed the cell's atoms again at its volume, to 0.003 eV/Å, and found its force constants by perturbation theory, at 300 eV and Γ. They were interpolated to 4×4×4 wavevectors, with the long-ranged forces of the Born charges. A mode's diffusivity sums its couplings to the others by the heat flux, and we gave that sum's delta function a Gaussian's standard deviation of 0.35 meV, which is four spacings of the lower half of the modes. The modes have Bose–Einstein statistics, and the structure is frozen at every temperature. Anharmonicity, the long free paths of sound waves, any electrons' heat and a film's interfaces are left out.", "known_error": "It usually reads low, and it failed its check on changes. For about 35 chalcogenide glasses and films at room temperature, it gave a median of about 0.75 of the measured value, and 0.6 to 1.15 for eight in ten. Most bulk selenides read about 0.7, as did Ge₂Sb₂Te₅, the best-measured film, while one laboratory's films and two Te-rich glasses mostly read high. It followed the changes among bulk Ge–Ga–Se glasses, but among like tellurides it did worse than assuming none. Other temperatures are unchecked, and many such glasses soften or crystallise below 600 K.", "at_300_k_w_per_m_k": 0.135, "along_x_y_and_z_at_300_k_w_per_m_k": [0.134, 0.124, 0.148], "by_temperature_w_per_m_k": {"100 K": 0.124, "150 K": 0.131, "200 K": 0.133, "250 K": 0.135, "300 K": 0.135, "400 K": 0.136, "500 K": 0.136, "600 K": 0.137}}, "dielectric_response": {"method": "Perturbation theory in r²SCAN+rVV10 by our DFT code, on one shifted k-point, with the ions' part from the harmonic modes at Γ. One soft mode can dominate that part in a cell.", "known_error": "These weren't checked against measurements, and defect levels in a quenched cell's gap can inflate them. In 99 chalcogenide cells the electronic constant was a median 6% above that of a method in VASP, and the static one 9%. In this cell, the program warned that the k-points may be too few for this response.", "electronic_dielectric_constant": 9.04, "static_dielectric_constant": 15.5, "mean_born_charges_e": {"Ge": 2.46, "Sb": 3.13, "Se": -0.96}}, "run_times": ["r²SCAN+rVV10 relaxation, perturbation theory with a field and Allen–Feldman sums in our DFT code (100 atoms): 1,085 s on 16 vCPUs (AMD EPYC)."]}